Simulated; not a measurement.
{"what": "the C 1s and Si 2p XPS lines at a defect", "defect": "C in place of Si", "passivant": "H", "place": "3.1 Å into the Si₀.₇₅Ge₀.₂₅ from interface 1, the upper (001) face of Si₀.₇₅Ge₀.₂₅ under SiO₂", "stack": "HfO₂/SiO₂ on Si₀.₇₅Ge₀.₂₅(001)", "series": ["XPS lines: H beside an impurity on one Si site of Si₀.₇₅Ge₀.₂₅ (at Si77) in a stack of HfO₂/SiO₂ on Si₀.₇₅Ge₀.₂₅(001), by the impurity"], "model": "The clean cell has 289 atoms and is 10.9 × 10.9 Å in the plane. It repeats 16 Å of Si₀.₇₅Ge₀.₂₅, 6 Å of amorphous SiO₂, 10 Å of amorphous HfO₂ and 6 Å of amorphous SiO₂, with no vacuum. The cell is a periodic stack of 16 Å of Si₀.₇₅Ge₀.₂₅(001), at Si's r²SCAN lattice in the plane, and 10 Å of amorphous HfO₂, of about 9.5 g/cm³, with 6 Å of amorphous SiO₂ between them on each side. The alloy is ordered, and its outermost plane on each face is all Si. The channel's two faces have 24 Si–O and 4 Si–H bonds, and 2 Si–Si between their own atoms. The film has just enough oxygen to close every shell. The learned potentials NEP89 and PET-MAD melted the film and cooled it over about 160 ps, with restraints that kept the faces' chosen bonds, the layers and a small dipole, and kept it from crystallising. It was chosen from several such quenches for a clean gap and a weak field in the channel, in r²SCAN, as HfO₂/SiO₂ on Si(001), whose elements were then changed. r²SCAN made and undid 12 defects in it, to let it settle, and relaxed its atoms and its period. A real interface has many local structures, and this is only one model.", "method": "XPS binding energies by ΔSCF in VASP 6.6.1, with plane waves to 420 eV and PAW potentials, in the screened hybrid HSE06, the meta-GGA r²SCAN and the GGA PBEsol, each self-consistent. A binding energy is the total energy with one core electron taken from one atom, less the ground state's, with the atoms held. The valence electrons relax about the hole. The hole is spherical and has no spin, and the other core electrons are frozen, so there are no multiplets, spin–orbit splittings, satellites or widths. The structures were relaxed beforehand in our DFT code's HSE06. The runs have the one k-point (¼, ¼, ¼). The electron leaves the cell, and the hole's periodic images are removed by this study's own solution of Komsa and Pasquarello's model, with the layers' calculated optical permittivities. That leaves a lone hole at its nearest interface, with the thick layer on each side going on for ever, and with any layer of under 8.5 Å between them as it is. No layer has free carriers. The defect has the lowest form that a search found near its site, from starts that were built by rule or proposed by learned potentials. It's named as it was built, and its bonds show what it became. Only a few of the added and near atoms have a hole. Most near ones were picked for a bond to an added atom or for the largest change of their potential in our DFT code, so they aren't typical. Each charge has the spin that a search for lower electronic states found in our DFT code, and keeps it with the hole. Of the charges that stayed at the defect, those given are up to three that HSE06 has lowest as the Fermi level crosses the gap of Si₀.₇₅Ge₀.₂₅, with the one at its top, and the neutral one of a bare O vacancy. None under −4 was tried, and those over +4 only for some impurities and added protons. The defect's own images are removed by that model too, with static permittivities, and its cell is lined up with the clean stack at the far atoms. The PAW files are C, Ge_d_GW, H, Hf_sv_GW, O and Si_GW. VASP's warning from BRMIX comes once, as a charged cell's run starts from neutral atoms' densities, and is harmless there. Where mixing didn't settle, a run went on by direct minimisation, and any error from FEXCP is that first try's.", "known_errors": "Against measurements, this study's HSE06 values (r²SCAN's at metals) were off on average by 0.32 eV (28.4%) in 55 shifts of atoms at interfaces or defects (with the right sign in 50 of the 51 of 0.3 eV or more), 0.33 eV (12.1%) in 16 shifts between layers (with the right sign in 16 of the 16 of 0.3 eV or more) and 0.42 eV (42% of a typical shift of 1 eV) in 38 lines counted from another element's or from a metal's Fermi level. Our marks are 25% with nine right signs in ten for each of the first two groups, and 0.5 eV for the third. By those, the first misses. Without GeO₂'s values, whose miss led us to change Ge's PAW file, the first group was 0.29 eV (26.6%) off, and the first misses. 49 more measured values have no calculated one. A measured peak's assignment to a bonding is itself often inferred, and some were measured on another shell, as Ga's and Ge's 3d. Of the shifts in the first two groups, Si's 36 were 0.20 eV (10.8%) off. As a test of the frozen core, HSE06's shifts between gas molecules were set against all-electron ΔSCF in PySCF: C 1s was, on average over 6 shifts, 0.09 eV (2%) off, mostly too large; Si 2p was, on average over 5 shifts, 0.26 eV (12%) too large. In r²SCAN, a cell of twice the area moved six shifts in three clean stacks by up to 0.04 eV (4% of a shift of 1 eV), and a 4 × 4 mesh of k-points by up to 0.01. A shift between two layers includes this model's interface dipole. Its error can only be judged from the band offsets, which have the functional's own error too. In our DFT code's HSE06 its barrier for holes from amorphous HfO₂ into amorphous SiO₂, as a mean over its interfaces, is 0.54 eV (53%) under the median of 2 laboratories' measurements. Over this study's defects the size checks average 0.02, 0.03 and 0.07 eV at charges 0, ±1 and ±2 (about 9, 3 and 6% of the initial-state changes), though far-reaching forms have none. At ±3 and ±4, where few have one, the correction for the defect's images averages 0.4 eV (25%). No higher charge has one, so those are the least sure. ", "notes": ["An unpaired electron splits the lines of the atoms that it lies on, and the values are of the mean.", "No value is given where the hole pulls an empty level under the filled ones, and draws electrons into it, which sudden photoemission need not do. That is so in r²SCAN and PBEsol for C290 in charge 0 and Si66 in charge 0.", "No value is given where it wasn't run, as r²SCAN's hole had drawn electrons into an empty level. That is so in HSE06 for Si66 in charge 0.", "No value is given where the far atoms' levels don't move as a lone hole would move them, so that its images can't be removed. That is so in PBEsol for Si63 in charge −1."], "conventions": "A shift is positive where the binding energy is higher, and counts from a layer's mean line in the clean stack: Si 2p from that of the Si₀.₇₅Ge₀.₂₅. A mean line is that of the layer's regular inner atoms, with their mean initial state and the mean screening of up to three of them. A shift's initial-state part is that of the core's Kohn–Sham level in the ground state, and its final-state part is the rest, which comes from how the hole is screened. Each binding energy is calculated as a difference from the same line in a gas, and put on an absolute scale by the measured C 1s at 290.91 eV in CH₄ (as given in Huang, J. Chem. Theory Comput., 20, 7990, 2024) and Si 2p at 107.3 eV in SiH₄ (as given in Ozaki, arXiv:1607.05544, 2016). A shift uses no measured value. The valence edge of Si₀.₇₅Ge₀.₂₅ is its bulk's, at the layer's middle in the clean stack, in each functional's own bands, and a crystal's includes spin–orbit coupling. Its distance from this cell's last filled level is our DFT code's, with r²SCAN's for PBEsol. A measurement from the Fermi level is higher by that level's height over the edge. An IAO charge is an atom's charge in our DFT code's intrinsic atomic orbitals, in HSE06, without the hole. Atoms keep their numbers in the clean stack. A depth counts from the plane that divides two layers, which an interface's own atoms can lie on either side of. Interface 1 is the upper (001) face of Si₀.₇₅Ge₀.₂₅ under SiO₂. Interface 2 is the first interface of SiO₂ with HfO₂. Interface 3 is the second interface of SiO₂ with HfO₂. Interface 4 is the lower (001) face of Si₀.₇₅Ge₀.₂₅ under SiO₂. Added atoms follow the last. A change is an atom's binding energy with the defect, less its own in the clean stack. Places in Å count from the defect's centre, with z across the layers. In the model of the images the defect is three Gaussian charges of either sign, at that centre and 4 Å above and below it, which add up to its own and are fitted to the far atoms' levels.", "mean_lines_of_the_clean_stack": [{"line": "Si 2p", "layer": "Si₀.₇₅Ge₀.₂₅", "inner_atoms": 48, "of_which_a_hole_counts_in_the_mean": 1, "shift_eV": "the zero", "Si 2p binding energy from the valence edge of Si₀.₇₅Ge₀.₂₅, eV": {"HSE06": 99.41, "r²SCAN": 99.54, "PBEsol": 99.83}, "standard_deviation_of_their_initial_state_shifts_in_PBEsol_eV": 0.08, "slope_of_the_layer's_initial_state_shifts_along_z_in_PBEsol_eV_per_nm": 0.04, "part of the line that is screening by the other layers, in the continuum model, eV": 0.02}, {"line": "Si 2p", "layer": "amorphous SiO₂ between interfaces 1 and 2", "inner_atoms": 9, "of_which_a_hole_counts_in_the_mean": 3, "shift_eV": {"HSE06": 3.74, "r²SCAN": 3.82, "PBEsol": 3.44}, "Si 2p binding energy from the valence edge of Si₀.₇₅Ge₀.₂₅, eV": {"HSE06": 103.14, "r²SCAN": 103.36, "PBEsol": 103.27}, "standard_deviation_of_their_initial_state_shifts_in_PBEsol_eV": 0.21, "slope_of_the_layer's_initial_state_shifts_along_z_in_PBEsol_eV_per_nm": -0.34, "part of the line that is screening by the other layers, in the continuum model, eV": -0.55}, {"line": "Si 2p", "layer": "amorphous SiO₂ between interfaces 3 and 4", "inner_atoms": 8, "of_which_a_hole_counts_in_the_mean": 3, "shift_eV": {"HSE06": 3.93, "r²SCAN": 4.02, "PBEsol": 3.61}, "Si 2p binding energy from the valence edge of Si₀.₇₅Ge₀.₂₅, eV": {"HSE06": 103.34, "r²SCAN": 103.55, "PBEsol": 103.44}, "standard_deviation_of_their_initial_state_shifts_in_PBEsol_eV": 0.53, "slope_of_the_layer's_initial_state_shifts_along_z_in_PBEsol_eV_per_nm": -0.11, "part of the line that is screening by the other layers, in the continuum model, eV": -0.56}], "the_same_atoms_in_the_clean_stack": [{"atom": "Si66", "place": "4.5 Å into the Si₀.₇₅Ge₀.₂₅ from interface 1", "bonds_angstrom": {"Si63": 2.362, "Si76": 2.366, "Si77": 2.388, "Si58": 2.389}, "iao_charge": 0.01, "Si 2p shift, eV": {"HSE06": 0.18, "r²SCAN": 0.16, "PBEsol": 0.15}, "parts_of_PBEsol's_shift_eV": {"initial_state": 0.12, "final_state": 0.03}}, {"atom": "Si63", "place": "5.9 Å into the Si₀.₇₅Ge₀.₂₅ from interface 1", "bonds_angstrom": {"Si71": 2.34, "Si52": 2.345, "Si66": 2.362, "Ge53": 2.378}, "iao_charge": 0.02, "Si 2p shift, eV": {"HSE06": -0.04, "r²SCAN": -0.04, "PBEsol": -0.04}, "parts_of_PBEsol's_shift_eV": {"initial_state": -0.06, "final_state": 0.02}}], "with_the_defect": [{"charge": "0", "net_spin_moment_mu_B": 1, "hirshfeld_spins_in_dft's_HSE06": {"Si66": 0.46}, "Fermi levels at which our DFT code's HSE06 has it lowest of the charges that stayed at the defect, in eV over the valence edge of Si₀.₇₅Ge₀.₂₅ where that layer comes nearest, in a gap of 0.91 eV": [0.0], "place": "3.1 Å into the Si₀.₇₅Ge₀.₂₅ from interface 1", "new_bonds_angstrom": {"Si69–C290": 1.96, "Si82–C290": 1.96, "Si85–C290": 1.97, "C290–H291": 1.11}, "atoms_with_a_hole": [{"atom": "C290", "which": "added", "place": "2.8 Å into the Si₀.₇₅Ge₀.₂₅ from interface 1", "bonds_angstrom": {"H291": 1.114, "Si82": 1.958, "Si69": 1.959, "Si85": 1.972}, "iao_charge": -0.82, "C 1s binding energy from the valence edge of Si₀.₇₅Ge₀.₂₅, eV": {"HSE06": 283.66}}, {"atom": "Si66", "which": "2.8 Å from the defect's centre", "place": "4.7 Å into the Si₀.₇₅Ge₀.₂₅ from interface 1", "bonds_angstrom": {"Si63": 2.306, "Si76": 2.322, "Si58": 2.337}, "bond_angles_degrees": [114, 116, 118], "iao_charge": -0.05}, {"atom": "Si63", "which": "4.0 Å from the defect's centre", "place": "6.0 Å into the Si₀.₇₅Ge₀.₂₅ from interface 1", "bonds_angstrom": {"Si66": 2.306, "Si52": 2.327, "Si71": 2.333, "Ge53": 2.37}, "iao_charge": 0.02, "Si 2p shift, eV": {"HSE06": -0.12, "r²SCAN": -0.12, "PBEsol": -0.15}, "parts_of_PBEsol's_shift_eV": {"initial_state": -0.15, "final_state": 0.0}, "change_eV": {"HSE06": -0.08, "r²SCAN": -0.08, "PBEsol": -0.11}, "parts_of_PBEsol's_change_eV": {"initial_state": -0.09, "final_state": -0.02}}], "near_atoms_angstrom": {"C290": [0.34, -0.32, 0.31], "H291": [-0.34, 0.32, -0.31], "Si82": [-1.02, -1.35, 1.28], "Si69": [1.33, -1.33, -1.03], "Si85": [1.32, 1.05, 1.33], "Si66": [-1.52, 1.64, -1.65], "Ge74": [-2.54, -2.57, -0.21], "Si90": [-2.77, -0.23, 2.41], "Ge80": [2.66, 2.63, -0.06], "Si61": [0.1, -2.61, -2.69], "Ge62": [2.66, -0.05, -2.67], "Si95": [0.24, 2.83, 2.63], "Si76": [-2.68, 2.86, -0.04], "Si78": [2.77, -2.8, 0.14], "Si58": [-2.73, 0.08, -2.91], "Si63": [0.02, 2.83, -2.88], "Si94": [3.13, 0.15, 2.56], "Si93": [-0.49, -3.22, 2.65], "Ge81": [-3.99, 1.3, 1.13]}, "PBEsol's initial-state changes of the near atoms' lines, with no hole, eV": {"Si82 2p": 0.46, "Si69 2p": 0.43, "Si85 2p": 0.46, "Si66 2p": -0.18, "Ge74 2p": 0.03, "Si90 2p": 0.11, "Ge80 2p": 0.01, "Si61 2p": 0.1, "Ge62 2p": 0.03, "Si95 2p": 0.11, "Si76 2p": -0.01, "Si78 2p": -0.04, "Si58 2p": -0.06, "Si63 2p": -0.09, "Si94 2p": -0.07, "Si93 2p": -0.03, "Ge81 2p": 0.03}}, {"charge": "−1", "net_spin_moment_mu_B": 0, "place": "3.0 Å into the Si₀.₇₅Ge₀.₂₅ from interface 1", "new_bonds_angstrom": {"Si69–C290": 1.94, "Si82–C290": 1.93, "Si85–C290": 1.95, "C290–H291": 1.13}, "atoms_with_a_hole": [{"atom": "C290", "which": "added", "place": "2.7 Å into the Si₀.₇₅Ge₀.₂₅ from interface 1", "bonds_angstrom": {"H291": 1.135, "Si82": 1.934, "Si69": 1.938, "Si85": 1.951}, "iao_charge": -0.88, "C 1s binding energy from the valence edge of Si₀.₇₅Ge₀.₂₅, eV": {"HSE06": 282.9, "r²SCAN": 283.02, "PBEsol": 283.54}}, {"atom": "Si66", "which": "2.6 Å from the defect's centre", "place": "4.6 Å into the Si₀.₇₅Ge₀.₂₅ from interface 1", "bonds_angstrom": {"Si63": 2.299, "Si76": 2.316, "Si58": 2.332}, "bond_angles_degrees": [108, 109, 111], "iao_charge": -0.32, "Si 2p shift, eV": {"HSE06": -1.47, "r²SCAN": -1.41, "PBEsol": -1.11}, "parts_of_PBEsol's_shift_eV": {"initial_state": -1.17, "final_state": 0.06}, "change_eV": {"HSE06": -1.64, "r²SCAN": -1.57, "PBEsol": -1.26}, "parts_of_PBEsol's_change_eV": {"initial_state": -1.3, "final_state": 0.04}}, {"atom": "Si63", "which": "4.1 Å from the defect's centre", "place": "6.0 Å into the Si₀.₇₅Ge₀.₂₅ from interface 1", "bonds_angstrom": {"Si66": 2.299, "Si52": 2.312, "Si71": 2.336, "Ge53": 2.371}, "iao_charge": 0.04, "Si 2p shift, eV": {"HSE06": -0.63, "r²SCAN": -0.6}, "change_eV": {"HSE06": -0.59, "r²SCAN": -0.55}}], "near_atoms_angstrom": {"H291": [-0.34, 0.32, -0.32], "C290": [0.34, -0.32, 0.32], "Si82": [-1.05, -1.31, 1.24], "Si69": [1.28, -1.29, -1.07], "Si85": [1.28, 1.09, 1.28], "Si66": [-1.43, 1.55, -1.59], "Ge74": [-2.59, -2.49, -0.28], "Si90": [-2.81, -0.17, 2.32], "Ge80": [2.58, 2.68, -0.14], "Si61": [0.03, -2.54, -2.74], "Ge62": [2.58, 0.02, -2.73], "Si95": [0.18, 2.88, 2.53], "Si78": [2.72, -2.75, 0.07], "Si76": [-2.71, 2.89, -0.2], "Si94": [3.1, 0.21, 2.5], "Si58": [-2.77, 0.22, -2.95], "Si63": [-0.12, 2.88, -2.93], "Si93": [-0.55, -3.2, 2.59], "Ge81": [-4.02, 1.38, 1.03]}, "PBEsol's initial-state changes of the near atoms' lines, with no hole, eV": {"Si82 2p": 0.15, "Si69 2p": 0.13, "Si85 2p": 0.15, "Si66 2p": -1.3, "Ge74 2p": -0.2, "Si90 2p": -0.11, "Ge80 2p": -0.21, "Si61 2p": -0.12, "Ge62 2p": -0.21, "Si95 2p": -0.12, "Si78 2p": -0.31, "Si76 2p": -0.46, "Si94 2p": -0.31, "Si58 2p": -0.49, "Si63 2p": -0.52, "Si93 2p": -0.32, "Ge81 2p": -0.23}}], "agreement_of_the_functionals_on_the_changes": {"margin": 0.1, "all methods": {"on_each_atom's_sign": {"agree": 2, "disagree": 0, "too_close_to_tell": 1}, "on_each_pair's_order": {"agree": 3, "disagree": 0}}, "r²SCAN against HSE06": {"on_each_atom's_sign": {"agree": 2, "disagree": 0, "too_close_to_tell": 1}, "on_each_pair's_order": {"agree": 3, "disagree": 0}, "mean_difference": 0.0367, "mean_absolute_difference_as_percent_of_the_mean_size": 4.8, "mean_absolute_difference_in_changes_between_atoms_as_percent_of_their_mean_size": 4.5}, "PBEsol against HSE06": {"on_each_atom's_sign": {"agree": 1, "disagree": 0, "too_close_to_tell": 1}, "on_each_pair's_order": {"agree": 1, "disagree": 0}, "mean_difference": 0.175, "mean_absolute_difference_as_percent_of_the_mean_size": 23.8, "mean_absolute_difference_in_changes_between_atoms_as_percent_of_their_mean_size": 26.3}}, "median minutes for one hole on 32 CPUs, with each functional starting from the last one's orbitals": {"PBEsol": 15.2, "r²SCAN": 11.0, "HSE06": 69.2}, "run_times": ["single points of the ground state in VASP, in PBEsol, then r²SCAN, then HSE06, 3 runs (289 to 290 atoms): 5,301 to 10,830 s each on 32 vCPUs (AMD EPYC).", "single points with a core hole in VASP, in PBEsol, then r²SCAN, then HSE06, 14 runs (289 to 290 atoms): 4,943 to 11,275 s each on 32 vCPUs (AMD EPYC, Intel Xeon).", "single points with a core hole in VASP, in PBEsol, then r²SCAN (290 atoms): 1,472 s on 32 vCPUs (AMD EPYC)."]}